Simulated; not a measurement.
{"series": "surface segregation, as the face changes (dopant: In; crystal: Ge; cover: none)", "what_changes": "the face", "about": "These values are gathered from the members' own records, and the series may have further members that aren't given here. A pair of members is compared in the methods that have both. The methods disagree on it if two put it in opposite orders, each by more than any stated margin, and it's otherwise too close to tell if one is within that margin. Signs are counted likewise. A percentage is null where the mean size is within the margin. Agreement between methods doesn't show that they're right.", "quantities": [{"quantity": "the segregation energy from a deep layer to the lowest site in the outermost layer of the atoms that it replaces, with any cover left in place, in eV", "methods_and_checks": ["Plane-wave PAW DFT on slabs in the DFT code, with no zero-point terms. The structures were relaxed with r²SCAN+rVV10, and any other method is a single point on those. This sort of step missed our check against measurements. Against 6 measured segregation enthalpies on Si(001) and Ge(001), r²SCAN+rVV10 was off by 0.29 eV on average (53% of their mean size), and too low in 4. On the same structures the error was 0.30 eV (53%) in HSE06-D3(BJ), 0.26 eV (47%) in rev-vdW-DF2, 0.28 eV (51%) in RPBE. Of 9 differences over 0.3 eV between those cases, r²SCAN+rVV10 had the right sign in 8, and was off by 0.39 eV (72%) on average. The references are all one laboratory's, from growth that may not have reached equilibrium, and no compound was checked. RPBE has no dispersion term, so can put a state that dispersion binds, as it does a large adsorbed molecule, far too high. The methods' agreement is therefore also counted without it. "], "members": [{"member": "(001)-2×1, in a cell of four dimers", "note": "Its own record lists a doubt.", "r²SCAN+rVV10": -0.95, "HSE06-D3(BJ)": -0.97, "rev-vdW-DF2": -0.88, "RPBE": -0.96}, {"member": "(111)-2×2 with adatoms", "note": "Its own record lists a doubt.", "r²SCAN+rVV10": -0.91, "HSE06-D3(BJ)": -0.91, "rev-vdW-DF2": -0.91, "RPBE": -1.01}], "agreement": {"margin": 0.03, "all methods but RPBE": {"on_each_member's_sign": {"agree": 2, "disagree": 0}, "on_each_pair's_order": {"agree": 0, "disagree": 0, "too_close_to_tell": 1}}, "all methods": {"on_each_member's_sign": {"agree": 2, "disagree": 0}, "on_each_pair's_order": {"agree": 0, "disagree": 1}}, "HSE06-D3(BJ) against r²SCAN+rVV10": {"on_each_member's_sign": {"agree": 2, "disagree": 0}, "on_each_pair's_order": {"agree": 1, "disagree": 0}, "mean_difference": -0.01, "mean_absolute_difference_as_percent_of_the_mean_size": 1.1, "mean_absolute_difference_in_changes_between_members_as_percent_of_their_mean_size": 50.0}, "rev-vdW-DF2 against r²SCAN+rVV10": {"on_each_member's_sign": {"agree": 2, "disagree": 0}, "on_each_pair's_order": {"agree": 0, "disagree": 0, "too_close_to_tell": 1}, "mean_difference": 0.035, "mean_absolute_difference_as_percent_of_the_mean_size": 3.8, "mean_absolute_difference_in_changes_between_members_as_percent_of_their_mean_size": 175.0}, "RPBE against r²SCAN+rVV10": {"on_each_member's_sign": {"agree": 2, "disagree": 0}, "on_each_pair's_order": {"agree": 0, "disagree": 1}, "mean_difference": -0.055, "mean_absolute_difference_as_percent_of_the_mean_size": 5.9, "mean_absolute_difference_in_changes_between_members_as_percent_of_their_mean_size": 225.0}}}, {"quantity": "the segregation energy from a deep layer to the lowest site in the second outermost layer of the atoms that it replaces, with any cover left in place, in eV", "methods_and_checks": ["Plane-wave PAW DFT on slabs in the DFT code, with no zero-point terms. The structures were relaxed with r²SCAN+rVV10, and any other method is a single point on those. This sort of step missed our check against measurements. Against 6 measured segregation enthalpies on Si(001) and Ge(001), r²SCAN+rVV10 was off by 0.29 eV on average (53% of their mean size), and too low in 4. On the same structures the error was 0.30 eV (53%) in HSE06-D3(BJ), 0.26 eV (47%) in rev-vdW-DF2, 0.28 eV (51%) in RPBE. Of 9 differences over 0.3 eV between those cases, r²SCAN+rVV10 had the right sign in 8, and was off by 0.39 eV (72%) on average. The references are all one laboratory's, from growth that may not have reached equilibrium, and no compound was checked. RPBE has no dispersion term, so can put a state that dispersion binds, as it does a large adsorbed molecule, far too high. The methods' agreement is therefore also counted without it. "], "members": [{"member": "(001)-2×1, in a cell of four dimers", "note": "Its own record lists a doubt.", "r²SCAN+rVV10": -0.33, "HSE06-D3(BJ)": -0.33, "rev-vdW-DF2": -0.32, "RPBE": -0.34}, {"member": "(111)-2×2 with adatoms", "note": "Its own record lists a doubt.", "r²SCAN+rVV10": -0.54, "HSE06-D3(BJ)": -0.64, "rev-vdW-DF2": -0.42, "RPBE": -0.46}], "agreement": {"margin": 0.03, "all methods but RPBE": {"on_each_member's_sign": {"agree": 2, "disagree": 0}, "on_each_pair's_order": {"agree": 1, "disagree": 0}}, "all methods": {"on_each_member's_sign": {"agree": 2, "disagree": 0}, "on_each_pair's_order": {"agree": 1, "disagree": 0}}, "HSE06-D3(BJ) against r²SCAN+rVV10": {"on_each_member's_sign": {"agree": 2, "disagree": 0}, "on_each_pair's_order": {"agree": 1, "disagree": 0}, "mean_difference": -0.05, "mean_absolute_difference_as_percent_of_the_mean_size": 11.5, "mean_absolute_difference_in_changes_between_members_as_percent_of_their_mean_size": 47.6}, "rev-vdW-DF2 against r²SCAN+rVV10": {"on_each_member's_sign": {"agree": 2, "disagree": 0}, "on_each_pair's_order": {"agree": 1, "disagree": 0}, "mean_difference": 0.065, "mean_absolute_difference_as_percent_of_the_mean_size": 14.9, "mean_absolute_difference_in_changes_between_members_as_percent_of_their_mean_size": 52.4}, "RPBE against r²SCAN+rVV10": {"on_each_member's_sign": {"agree": 2, "disagree": 0}, "on_each_pair's_order": {"agree": 1, "disagree": 0}, "mean_difference": 0.035, "mean_absolute_difference_as_percent_of_the_mean_size": 10.3, "mean_absolute_difference_in_changes_between_members_as_percent_of_their_mean_size": 42.9}}}]}